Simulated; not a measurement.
{"formula": "Sr2CaPdPt6B2", "space_group": "R-3m", "property": "relaxed structure and formation energy", "method": {"name": "r²SCAN", "program": "our DFT code", "known_error": "On alloys and other crystals with few anions or none in our tests, it missed measured formation enthalpies by 0.05 eV per atom and volumes by 1.5% on average. Its competing phases and elements may have used any of our builds. Put on one zero, their energies agreed within 0.13 meV per atom in nine of ten, but about one magnetic run in fifty ended in another state."}, "notes": ["A learned potential took the relaxation's first steps, and DFT finished it. No distortion of lower symmetry was looked for, except any that an order of spins or orbitals brings, so the crystal may be unstable against one.", "In our tests the cohesive energies of 22 transition metals missed by 0.4 eV per atom on average, and a compound carries its elements' errors in proportion.", "The states at the Fermi level are averaged over about 0.1 eV.", "Our list of phases has no other structure of this formula, so none was compared."], "structure": {"cell": {"a": 5.545, "c": 23.193}, "sites": [["Sr", "6c", 0, 0, 0.1422], ["Ca", "3a", 0, 0, 0], ["Pd", "3b", 0, 0, 0.5], ["Pt", "18h", 0.1657, 0.8343, 0.3974], ["B", "6c", 0, 0, 0.3317]], "relaxed_in": "r²SCAN", "before_relaxation": {"source": "a calculated one from the Open Quantum Materials Database", "space_group": "R-3m", "cell": {"a": 5.587, "c": 23.288}, "sites": [["Sr", "6c", 0, 0, 0.1427], ["Ca", "3a", 0, 0, 0], ["Pd", "3b", 0, 0, 0.5], ["Pt", "18h", 0.1656, 0.8344, 0.3974], ["B", "6c", 0, 0, 0.3317]]}}, "values": {"formation_energy_eV_per_atom": -0.861, "energy_above_hull_meV_per_atom": 0, "cohesive_energy_eV_per_atom": 5.55, "band_gap_eV": 0.0, "states_at_fermi_level_per_eV_per_atom": 0.17, "unenhanced_sommerfeld_coefficient_mJ_per_K2_per_mol_of_atoms": 0.4, "density_g_per_cm3": 12.21, "volume_Å3_per_atom": 17.15, "magnetic_order": "none", "formation_energy_with_spin_orbit_eV_per_atom": -0.835, "band_gap_with_spin_orbit_eV": 0.0, "states_at_fermi_level_with_spin_orbit_per_eV_per_atom": 0.19, "dimensions_of_bonding": 3, "is_polar": false, "nearest_neighbours_Å": {"Pt–B": 2.17, "Pd–Pt": 2.86, "Ca–Pt": 3.15, "Sr–Pd": 3.25}, "neighbours": {"Sr": "3 Pd at 3.25 Å, 1 Ca at 3.30 Å, 9 Pt (6 at 3.31 and 3 at 3.36 Å) and 3 Sr at 3.40 Å", "Ca": "12 Pt at 3.15 Å, 6 B at 3.20 Å and 2 Sr at 3.30 Å", "Pd": "6 Pt at 2.86 Å and 6 Sr at 3.25 Å [icosahedron]", "Pt": "2 B at 2.17 and 2.20 Å (94° apart), 5 Pt (2 at 2.76, 2 at 2.79 and 1 at 2.97 Å), 1 Pd at 2.86 Å, 2 Ca at 3.15 Å and 3 Sr (2 at 3.31 and 1 at 3.36 Å)", "B": "6 Pt (3 at 2.17 and 3 at 2.20 Å) and 3 Ca at 3.20 Å"}, "lowest_mixture_of_other_formulas": [{"formula": "Sr2CaPt7B2", "space_group": "R-3m", "share_of_atoms": 0.735, "formation_energy_eV_per_atom": -0.889, "structure_is_from": "OQMD"}, {"formula": "Ca2Pd6B", "space_group": "Fm-3m", "share_of_atoms": 0.099, "formation_energy_eV_per_atom": -0.699, "structure_is_from": "Alexandria"}, {"formula": "Sr3PdPt6B2", "space_group": "R-3m", "share_of_atoms": 0.08, "formation_energy_eV_per_atom": -0.831, "structure_is_from": "OQMD"}, {"formula": "Sr2PdPt3", "space_group": "R-3m", "share_of_atoms": 0.063, "formation_energy_eV_per_atom": -0.882, "structure_is_by_analogy": true}, {"formula": "SrB6", "space_group": "Pm-3m", "share_of_atoms": 0.023, "formation_energy_eV_per_atom": -0.527, "structure_is_from": "the Materials Project"}], "energy_above_that_mixture_meV_per_atom": -5}, "notes_on_the_results": {"notes": ["The values with spin–orbit coupling rest on a further run, with no atom moved. All the others leave it out. In our tests on six compounds, our DFT code and VASP differed by 0.01 eV per atom on average in the coupling's effect on the formation energy. The coupling's change in the states at the Fermi level is only rough, above all near a band's edge, since its tetrahedra aren't corrected for the bands' curvature.", "The hull is built from a list of measured and predicted phases of these elements, in the same method. Most of those were relaxed by a learned potential and then loosely by DFT, which in a few left the potential's cell as it was. Where a further search of such a phase's structure and magnetic order ended lower and lowers the hull, that result counts.", "The formation energy is relative to fcc Sr (ferromagnetic in r²SCAN, unlike the real metal; the moments lower that metal by about 8 meV per Sr atom), fcc Ca, fcc Pd (ferromagnetic in r²SCAN, unlike the real metal; the moments lower that metal by about 10 meV per Pd atom), fcc Pt and α-rhombohedral B.", "No lower state came from starting with parallel spins."]}, "run_times": {"relaxation_and_ground_state": ["The learned potential PET-MAD, first guess at the structure, which DFT may not use (12 atoms): 28 s on 4 vCPUs (AMD EPYC).", "Our DFT code, r²SCAN single point, 5 runs (12 atoms): from 10 s (196 k-points, light settings) to 22 s (500 k-points) on 4 vCPUs (AMD EPYC), summing to 79 s.", "Our DFT code, r²SCAN relaxation (12 atoms, 196 k-points, 4 steps): 9 s on 16 vCPUs (AMD EPYC).", "Our DFT code, r²SCAN single point with band energies, 2 runs (12 atoms, 196 k-points): 15 s (bands at 150 k-points) and 25 s (bands at 398 k-points) on 16 vCPUs (AMD EPYC).", "Our DFT code, r²SCAN single point with band energies, 2 runs (12 atoms, 196 k-points): 19 s (bands at 21 k-points) and 19 s (bands at 14 k-points) on 4 vCPUs (AMD EPYC).", "Our DFT code, r²SCAN single point with density of states (12 atoms, 108 k-points, 864-point k-mesh for the density of states): 13 s on 16 vCPUs (AMD EPYC).", "Our DFT code, r²SCAN+SOC single point with density of states (12 atoms, 108 k-points, 864-point k-mesh for the density of states): 28 s on 16 vCPUs (AMD EPYC).", "Together these used 34 vCPU-minutes."]}}